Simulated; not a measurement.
{"what": "Modifying a surface, as before an etch: added N, on bare Al(100)", "coverage": "12 N atoms in the cell, which is 9.4 per nm², or 3/4 for each (1×1) cell of the unreconstructed face", "series": "The coverage changes, through 1, 4, 8, 12, 16 and 24 in the cell.", "method": "Plane-wave PAW DFT in our DFT code, with a smooth cutoff centred on 570 eV, a Γ-centred 3×3 mesh, a dipole correction, and Gaussian smearing of 0.2 eV, extrapolated to zero. Slabs and gases were relaxed in r²SCAN+rVV10. RPBE and rev-vdW-DF2 are single points on the r²SCAN+rVV10 structures and lattice, and of those only rev-vdW-DF2 has dispersion. The cell keeps the untreated lattice, so a modified layer can be strained. Energies have no zero-point, thermal or spin–orbit terms, and none is a barrier. Each slab's energy had a search for lower electronic states, spin-polarised ones included. Each gas is the lowest of a few shapes, in each functional's own lowest spin, which needn't be the measured ground state.", "starting_surface": "Al₈₀, over 127.3 Å². The slab was cut from the bulk crystal, with 5 atomic layers. The lowest 2 are held at the bulk's places.", "search": "Basin hopping with short anneals, on the learned potentials PET-MAD-XS and PET-MAD-S (1.6), which have no spin, tried 16,704 structures, with the added atoms on the surface, in its bonds and beneath it. From the lowest, 200 more were tried on another learned potential. The lowest structures with other added elements were also tried here, first on a learned potential. The surface's own atoms could move, but none was added or lost. A structure didn't count if a molecule had come off, if two like added atoms had bonded, if one lay among the held atoms, or if it stood over 6 Å above the starting top. DFT calculated 20 of them and relaxed 3, with PET-MAD-S choosing the optimiser's steps. DFT ranked them without spin, apart from the few that had a search for lower states. The lowest in this cell needn't be the real surface's form, nor one that it can reach.", "known_errors": "This kind's check against measurements passed for structures, and missed for energies and levels. In r²SCAN+rVV10, 25 bond lengths of adatoms on metals, Si and Ge were off by a mean 1.3% (0.03 Å), and the commonest site was right in all 30 layers, though for I on Ni(100) the lowest structure was a rebuilt one, and not the measured overlayer. It overbound H, O, Cl and I on metals by a mean 12% of the bond to the free atom (0.41 eV in 14 cases, against a mark of 8%), and by 28% in the four with a halogen. On those 14, rev-vdW-DF2 erred by 12% and RPBE by 5%. They take the lowest calculated coverage, which can be below the measured one. In r²SCAN+rVV10, eight changes of a work function, ionisation energy or electron affinity were off by a mean 38% (0.51 eV, against a mark of 25%), and 11 of 12 measured signs were right. The largest error was 87% (2.6 eV), for O on diamond, where the search found a rebuilt layer that the real surface needn't have. Against nine measured enthalpies of reactions among main-group gases, the bare electronic energies were off by a mean 2% (0.16 eV) in r²SCAN+rVV10, 8% in RPBE, 5% in rev-vdW-DF2 and 2% in HSE06. Against four of tungsten's fluorides, which also lack spin–orbit coupling, r²SCAN+rVV10 overbound by a mean 7% (0.9 eV). Removal energies haven't been checked against measurements, and aren't etch rates. They can jump by several eV between coverages, with how well the hole heals. Of about 1,600 whose remaining atoms another calculation also reached, a fifth were over 10% lower with the rest in its lowest known form. RPBE's removal energies can be far below the others'. In one test each on Si, TiN and HfO₂, relaxing the slabs in RPBE at its own volume raised them by 1, 5 and 19% (up to 0.65 eV), which closed under a fifth of that difference. A second search, twice as hard and from another seed, ended over 0.05 eV a cell above or below the first in 3 of 78 plain overlayers, and in 33 of 76 rebuilt layers. Those 33 differed by a median 3% of the mean reaction energy (0.04 eV), and four by over 10%. On the same structures and one k-point, VASP differed from our DFT code by a mean 0.7% in both 173 reaction energies (0.01 eV) and 100 removal energies (0.03 eV). Lower structures can still have been missed. A rebuilt layer's shift of levels depends on the structure that its search ended in, which all the methods share. In 76 such layers a second search moved it by a mean 22% (0.24 eV) in r²SCAN+rVV10, and by up to 2 eV, with a change of sign. It moved 78 plain overlayers' shifts by a mean 4%, and seven of those by 0.05 to 0.5 eV.", "lowest_structure_in_r²SCAN+rVV10": "Back bonds broken in the cell: 48. Added atoms that lie beneath a neighbour: 4. Atoms other than H, N, O, S and halogens that lie over 1.2 Å from the starting places that they best match: 8 Al (up to 1.9 Å; 4 lifted by over 1.5 Å, and at most 1.7). With so many moved, another matching of the atoms could give far fewer broken and new bonds. New bonds among the surface's own atoms: 4 Al–Al.", "reaction_energies_eV (negative is downhill)": [{"reaction": "1/2 N₂(g) → N(surface)", "mean_from_the_starting_surface": {"r²SCAN+rVV10": -2.09, "RPBE": -1.46, "rev-vdW-DF2": -2.01}, "methods_on_its_sign": "they agree", "mean_from_8_to_12_in_the_cell": {"r²SCAN+rVV10": -2.34, "RPBE": -1.71, "rev-vdW-DF2": -2.25}}, {"reaction": "N(g) → N(surface)", "mean_from_the_starting_surface": {"r²SCAN+rVV10": -6.89, "RPBE": -6.52, "rev-vdW-DF2": -7.16}, "methods_on_its_sign": "they agree"}, {"reaction": "NH₃(g) → N(surface) + 3/2 H₂(g)", "mean_from_the_starting_surface": {"r²SCAN+rVV10": -1.1, "RPBE": -0.65, "rev-vdW-DF2": -1.17}, "methods_on_its_sign": "they agree"}], "taking_off_an_atom": {"about": "The energy to take one atom of the surface into the gas, alone or with ligands from within 5 Å. PET-MAD-S ranked up to 12 unlike atoms that have enough within that reach, mostly with only their own and the nearest others, and DFT relaxed what the easiest of those left behind. That had no further search, so each value is an upper bound on its reaction's energy in this cell. A lone atom was taken from a modified site. Bonds and moves are net changes, since a like atom can drop into the hole. Only these products were tried.", "from_this_surface": [{"leaves_as": "Al(g)", "its_unpaired_electrons_in_r²SCAN+rVV10": 1, "energy_eV": {"r²SCAN+rVV10": 4.39, "RPBE": 3.97, "rev-vdW-DF2": 4.13}, "methods_on_the_sign": "they agree", "bonds_cut": {"Al–Al": 10}, "atoms_tried": 4, "largest_move_of_the_rest_Å": 0.9}], "from_the_starting_surface": [{"leaves_as": "Al(g)", "its_unpaired_electrons_in_r²SCAN+rVV10": 1, "energy_eV": {"r²SCAN+rVV10": 4.15, "RPBE": 3.53, "rev-vdW-DF2": 3.69}, "methods_on_the_sign": "they agree", "bonds_cut": {"Al–Al": 8}, "atoms_tried": 1, "largest_move_of_the_rest_Å": 0.09}]}, "the_modified_layer": {"about": "All in r²SCAN+rVV10, as means over each group. For the surface's own atoms, two numbers are the values before and after the modification. Bonds are judged by distance. A back bond joins two of the starting surface's atoms, other than H and terminal groups, and counts as broken once it's 25% longer or another atom has gone into it. ICOHP (more negative for a stronger covalent bond, and not a bond energy) and the bond order ICOBI come from our DFT code's own, still provisional projection, and compare only between bonds of the same elements. Bader's charges are left out where their basins are in doubt. Löwdin's depend on the projection, and show only trends.", "added_atoms": [{"atoms": "8 N, bonded to 3 Al", "height_over_those_Å": 0.26, "Bader_charge_e": -2.45, "Löwdin_charge_e": -1.05, "N–Al": {"length_Å": 1.818, "ICOHP_eV": -6.67, "ICOBI": 0.82}}, {"atoms": "4 N, bonded to 4 Al, with at least one of those over 0.6 Å above it", "height_over_those_Å": 0.26, "Bader_charge_e": -2.59, "Löwdin_charge_e": -1.01, "N–Al": {"length_Å": 1.912, "range_Å": [1.85, 1.99], "ICOHP_eV": -5.21, "ICOBI": 0.6}}], "lowest_and_highest_added_atom_over_the_starting_top_Å": [0.34, 1.8], "mean_distance_to_the_nearest_like_added_atom_Å": {"N": 3.02}, "the_surface's_atoms": [{"atoms": "8 Al, bonded to 1 N of the added atoms", "rise_Å": 0.29, "Bader_charge_e": [0.0, 0.67], "change_of_Löwdin_charge_e": 0.25, "back_bonds_an_atom": {"before": 10.0, "kept": 8.0, "broken": 2.0, "new": {"Al": 1.0}}, "kept_back_bonds": {"to": "Al", "length_Å": [2.837, 2.946], "ICOHP_eV": [-1.76, -1.56], "ICOBI": [0.259, 0.226]}}, {"atoms": "4 Al, bonded to 2 N of the added atoms", "rise_Å": 0.53, "Bader_charge_e": [0.0, 1.96], "change_of_Löwdin_charge_e": 0.7, "back_bonds_an_atom": {"before": 8.0, "kept": 5.0, "broken": 3.0}, "kept_back_bonds": {"to": "Al", "length_Å": [2.836, 2.853], "ICOHP_eV": [-2.17, -1.79], "ICOBI": [0.334, 0.247]}}, {"atoms": "4 Al, bonded to 3 N of the added atoms", "rise_Å": 1.23, "Bader_charge_e": [0.0, 2.45], "change_of_Löwdin_charge_e": 1.12, "back_bonds_an_atom": {"before": 8.0, "kept": 4.0, "broken": 4.0}, "kept_back_bonds": {"to": "Al", "length_Å": [2.83, 3.105], "ICOHP_eV": [-2.32, -0.5], "ICOBI": [0.355, 0.042]}}, {"atoms": "4 lifted Al, bonded to 3 N of the added atoms", "rise_Å": 1.73, "Bader_charge_e": [0.0, 2.45], "change_of_Löwdin_charge_e": 1.13, "back_bonds_an_atom": {"before": 8.0, "kept": 4.0, "broken": 4.0}, "kept_back_bonds": {"to": "Al", "length_Å": [2.82, 3.075], "ICOHP_eV": [-2.58, -0.52], "ICOBI": [0.39, 0.039]}}], "broken_back_bonds_in_the_cell": 48}, "levels_eV": {"work_function_before_and_after": {"r²SCAN+rVV10": [4.42, 3.76], "RPBE": [4.24, 3.59], "rev-vdW-DF2": [4.44, 3.9]}, "its_change": {"r²SCAN+rVV10": -0.66, "RPBE": -0.65, "rev-vdW-DF2": -0.54}}, "other_structures": {"others_that_r²SCAN+rVV10_relaxed_to_within_0.01_to_0.2_eV_a_cell": 0}, "structure": {"about": "Relaxed in r²SCAN+rVV10, in Cartesian Å, and without its 44 deepest atoms.", "cell": [[11.281, 0.0, 0.0], [0.0, 11.281, 0.0], [0.0, 0.0, 27.0]], "added": ["N 10.53 0.52 11.86", "N 10.53 6.16 11.86", "N 0.76 3.34 11.86", "N 0.76 8.98 11.86", "N 9.01 3.34 11.51", "N 9.01 8.98 11.51", "N 2.27 0.52 11.51", "N 2.27 6.16 11.51", "N 7.90 0.53 10.39", "N 7.90 6.17 10.39", "N 3.39 8.99 10.39", "N 3.39 3.35 10.39"], "others": ["Al 10.51 9.97 11.79", "Al 0.77 7.15 11.79", "Al 10.51 4.33 11.79", "Al 0.77 1.51 11.79", "Al 9.15 7.18 11.29", "Al 9.15 1.54 11.29", "Al 2.13 10.01 11.29", "Al 2.13 4.36 11.29", "Al 7.75 9.90 10.59", "Al 7.75 4.26 10.59", "Al 3.53 7.08 10.59", "Al 3.53 1.44 10.58", "Al 5.20 3.84 10.18", "Al 6.08 6.66 10.18", "Al 5.20 9.48 10.18", "Al 6.08 1.02 10.18", "Al 8.38 6.04 8.47", "Al 8.38 0.40 8.47", "Al 2.90 3.22 8.47", "Al 2.90 8.86 8.47", "Al 0.08 8.44 8.07", "Al 0.08 2.80 8.07", "Al 11.20 5.62 8.07", "Al 11.20 11.26 8.07", "Al 8.53 3.22 8.05", "Al 8.53 8.86 8.05", "Al 2.75 6.04 8.05", "Al 2.75 0.40 8.05", "Al 5.55 5.45 7.88", "Al 5.73 8.27 7.88", "Al 5.73 2.63 7.88", "Al 5.55 11.09 7.88", "Al 9.87 7.07 6.08", "Al 9.87 1.43 6.08", "Al 1.41 9.89 6.08", "Al 1.41 4.25 6.08"]}, "run_times": ["r²SCAN+rVV10 relaxation of the starting surface in our DFT code, with other functionals' single points (80 atoms): 483 s on 16 vCPUs (AMD EPYC).", "r²SCAN+rVV10 relaxations of a gas in our DFT code, with other functionals' single points, 5 runs (1 to 4 atoms): 29 to 1,029 s each on 8 vCPUs (AMD EPYC, Intel Xeon).", "relaxations with the treatment undone, on the learned potential PET-MAD-S (1.6): 27 s on 32 vCPUs (AMD EPYC 9755).", "r²SCAN+rVV10 relaxations of the surfaces that products leave behind, in our DFT code, with other functionals' single points, 2 runs (79 to 91 atoms): 386 to 446 s each on 32 vCPUs (AMD EPYC, Intel Xeon).", "basin hopping on the learned potentials PET-MAD-XS and PET-MAD-S (1.6), 2 runs (92 atoms): 1,593 to 2,272 s each on 16 vCPUs (AMD EPYC, Intel Xeon).", "random changes to structures, with no calculation: 9 s on 4 vCPUs (AMD EPYC).", "relaxations with a learned potential, and not DFT, 2 runs (92 atoms): 2 to 11 s each on one shared H100.", "r²SCAN+rVV10 relaxations of a coverage's candidates in our DFT code, with other functionals' single points (92 atoms): 742 s on 32 vCPUs (AMD EPYC)."]}